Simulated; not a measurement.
{"formula": "K4LiCu3F12", "space_group": "Im-3m", "property": "relaxed structure and formation energy", "method": {"name": "r²SCAN", "program": "dft", "known_error": "On oxides and halides in our tests, it missed measured formation enthalpies by 0.07 eV per atom and volumes by 1% on average. Its competing phases and elements may have used any of our builds. Put on one zero, their energies agreed within 0.13 meV per atom in nine of ten, but about one magnetic run in fifty ended in another state."}, "notes": ["A learned potential took the relaxation's first steps, and DFT finished it. No distortion of lower symmetry was looked for, except any that an order of spins or orbitals brings, so the crystal may be unstable against one.", "The hull is built from a list of measured and predicted phases of these elements, in the same method. Most of those were relaxed by a learned potential and then loosely by DFT, which in a few left the potential's cell as it was.", "In our tests the cohesive energies of 22 transition metals missed by 0.4 eV per atom on average, and a compound carries its elements' errors in proportion.", "A label such as F1 counts that element's sites, in the structure's order.", "The formation energy is relative to bcc K, bcc Li, fcc Cu and F₂ molecules.", "Our list of phases has no other structure of this formula, so none was compared.", "r²SCAN can choose the wrong magnetic order, or give one to a crystal that really has none."], "caution": "Some of these results are doubtful; see the notes after them.", "values": {"formation_energy_eV_per_atom": -2.523, "energy_above_hull_meV_per_atom": 0, "cohesive_energy_eV_per_atom": 3.88, "band_gap_eV": 0.23, "density_g_per_cm3": 3.8, "volume_Å3_per_atom": 12.72, "magnetic_order": "antiferromagnetic", "kind_of_order_is_decided_in_this_method": false, "net_moment_μB_per_formula_unit": 0.0, "dimensions_of_bonding": 3, "is_polar": false, "nearest_neighbours_Å": {"Cu–F": 1.89, "Li–F": 2.1, "K–F": 2.82}, "neighbours": {"K": "12 F at 2.82 Å [KF₁₂ cuboctahedron]", "Li": "6 F at 2.10 Å [LiF₆ octahedron]", "Cu": "6 F (2 at 1.89 and 4 at 2.00 Å) [CuF₆ octahedron]", "F1": "2 Cu at 2.00 Å (180° apart) and 4 K at 2.82 Å", "F2": "1 Cu at 1.89 Å, 1 Li at 2.10 Å and 4 K at 2.82 Å"}, "shortest_distances_of_other_pairs_Å": {"K–Li": 3.46, "K–Cu": 3.46, "K–K": 3.99, "Li–Cu": 3.99, "Cu–Cu": 3.99}, "lowest_mixture_of_other_formulas": [{"formula": "KCuF3", "space_group": "I4/mcm", "share_of_atoms": 0.5, "formation_energy_eV_per_atom": -2.39, "structure_is_from": "the Materials Project"}, {"formula": "K2LiCuF6", "space_group": "Fm-3m", "share_of_atoms": 0.5, "formation_energy_eV_per_atom": -2.63, "structure_is_from": "the Materials Project"}], "energy_above_that_mixture_meV_per_atom": -13}, "structure": {"cell": {"a": 7.984}, "sites": [["K", "8c", 0.25, 0.25, 0.25], ["Li", "2a", 0, 0, 0], ["Cu", "6b", 0, 0.5, 0.5], ["F", "12d", 0.25, 0, 0.5], ["F", "12e", 0.2629, 0, 0]], "relaxed_in": "r²SCAN", "before_relaxation": {"source": "a calculated one from the Alexandria database", "space_group": "Im-3m", "cell": {"a": 8.111}, "sites": [["K", "8c", 0.25, 0.25, 0.25], ["Li", "2a", 0, 0, 0], ["Cu", "6b", 0, 0.5, 0.5], ["F", "12d", 0.25, 0, 0.5], ["F", "12e", 0.262, 0, 0]]}}, "notes_on_the_results": {"notes": ["Through its 6 F, Li shares corners with 6 Cu. Through its 6 F, Cu shares corners with 2 Li and 4 Cu (Cu–F–Cu 180°). That count leaves out K.", "The relaxed crystal is itself among the listed phases, one from Alexandria.", "The magnetic order is undecided, since the states that were compared may fill their orbitals differently.", "In its magnetic order, a distortion strains the crystal by up to 1.8% and shifts atoms by up to 0.06 Å, which is averaged out in the structure that is given. Before that averaging, 2/3 of Cu has 6 F (2 at 1.89, 2 at 1.96 and 2 at 2.08 Å) and 1/3 has 6 F (2 at 1.91 and 4 at 1.95 Å).", "Whether the band gap is direct is left open, since the calculated cell, of 40 atoms, is nearly 8 copies of a smaller one, whose bands it folds together.", "Without a U, the gap in r²SCAN of a compound with moments on an open d shell can be several times too narrow."]}, "run_times": {"relaxation_and_ground_state": ["The learned potential PET-MAD, first guess at the structure, which DFT may not use (20 atoms): 16 s on 4 vCPUs (AMD EPYC).", "r²SCAN single point, 6 runs (20 atoms): from 7 s (5×5×5 k-mesh, light settings) to 26 s (6×6×6 k-mesh, spin-polarised, light settings) on 4 vCPUs, summing to 86 s.", "r²SCAN single point, 7 runs (spin-polarised): from 9 s (40 atoms, 54 k-points, light settings) to 70 s (40 atoms, 256 k-points) on 16 vCPUs (AMD EPYC), summing to 2.5 min.", "r²SCAN relaxation, 3 runs (spin-polarised): from 11 s (20 atoms, 6×6×6 k-mesh, 5 steps) to 29 s (40 atoms, 5×5×5 k-mesh, 6 steps) on 16 vCPUs (AMD EPYC), summing to 61 s.", "r²SCAN single point with band energies, 3 runs (40 atoms, 256 k-points, spin-polarised): from 78 s (bands at 24 k-points) to 1.8 min (bands at 13 k-points) on 16 vCPUs (AMD EPYC), summing to 4.6 min.", "Together these used 2.3 vCPU-hours."]}}